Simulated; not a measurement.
{"formula": "Zn2GeSiP4", "space_group": "I-4", "property": "point defect", "of": {"defect": "P vacancy"}, "method": {"name": "r²SCAN supercell at one k-point, searched from several starting structures in PBEsol, corrected for its size, and set against HSE06's band edges", "program": "VASP 6.6.1, with our DFT code for the band edges and the permittivity, and pydefect 0.10.1 for the correction", "known_error": "Seven anion vacancies' levels were 0.6 eV from measured ones on average; formation energies were 0.5 eV off for Schottky and Frenkel pairs, nearly all in halides, and a like calculation of neutral oxygen vacancies was 0.8 eV off."}, "notes": ["Charges from +3 to −1 were calculated, in a supercell of 48 atoms whose images lie 10.1 Å apart. There, at one mean-value k-point, away from Γ, VASP relaxed 13 defect structures with PBEsol, and then, with r²SCAN, the best at each charge that the defect held. A relaxation stops, often at its first step in the second functional, once it is predicted to gain under 4 meV more in the first or 8 meV in the second, and that gain is counted. One that runs out of steps may have up to 50 meV left. The size correction (after Kumagai and Oba) uses a static permittivity of 11.7 to 11.9 by axis.", "The remaining notes are on the crystal's structure and ground state.", "The gap in r²SCAN is typically 20 to 30% too narrow, by our tests."], "caution": "Some of these results are doubtful; see the notes after them.", "values": {"host_band_gap_eV": 1.89, "stable_charges": [1, 0, -1], "transition_levels": [{"charges": "+1/0", "above_valence_band_eV": 0.72, "below_conduction_band_eV": 1.17}, {"charges": "0/-1", "above_valence_band_eV": 1.2, "below_conduction_band_eV": 0.68}], "formation_energy_with_fermi_level_at_valence_band_top_eV": {"+3": 2.03, "+1": 1.55, "0": 2.27, "-1": 3.47}, "formation_energy_with_fermi_level_in_mid_gap_eV": 2.27, "growth_for_these_energies": {"favours_the_defect": "most", "chemical_potentials_from_elements_at_0_K_eV": {"P": -0.52}, "in_equilibrium_with": ["elemental Ge", "solid ZnGeP₂ from the Materials Project", "solid Zn₃P₂ from the Materials Project"]}, "opposite_growth": {"chemical_potentials_from_elements_at_0_K_eV": {"P": 0.0}, "in_equilibrium_with": ["elemental P"], "adds_to_formation_energy_eV": 0.52}, "unpaired_electrons": {"+1": 0, "0": 1, "-1": 0}, "capture_of_a_carrier": {"charge_before": 1, "captures": "electron", "zero_phonon_line_eV": 1.17, "relaxation_energy_eV": 0.2, "mean_phonon_energy_meV": 33, "huang_rhys_factor": 6.1, "classical_barrier_to_nonradiative_capture_eV": 1.16, "emission_peak_if_radiative_eV": 0.97, "emission_width_at_300_K_eV": 0.26}}, "structure": {"cell": {"a": 5.413, "c": 10.595}, "sites": [["Zn", "2a", 0, 0, 0], ["Zn", "2c", 0, 0.5, 0.25], ["Ge", "2b", 0, 0, 0.5], ["Si", "2d", 0, 0.5, 0.75], ["P", "8g", 0.2395, 0.2563, 0.6277]], "relaxed_in": "r²SCAN", "starting_structure": "a calculated one from the Open Quantum Materials Database"}, "ground_state": {"method": "r²SCAN", "program": "our DFT code", "energy_above_hull_meV_per_atom": 0, "magnetic_order": "none"}, "notes_on_the_results": {"notes": ["Aligned by the mean electrostatic potential, HSE06's valence-band top lies 0.30 eV below r²SCAN's, and its conduction-band bottom 0.17 eV above r²SCAN's, whose gap is 1.41 eV with the supercell's settings. Unless it is said below, a deep level stays put while those edges move, so its depth changes by that edge's shift.", "At a charge of +1, its nearest Si (at first 2.26 Å away) moves about 0.1 Å outwards, its nearest Ge (at first 2.33 Å away) moves about 0.35 Å inwards, and its 2 nearest Zn (at first 2.36 Å away) move about 0.35 Å outwards. At a charge of 0, with one unpaired electron and 47% of the atoms' spin on one Si and one Ge, its nearest Si (at first 2.26 Å away) moves about 0.05 Å inwards, its nearest Ge (at first 2.33 Å away) moves about 0.35 Å inwards, and its 2 nearest Zn (at first 2.36 Å away) move about 0.3 Å outwards. At a charge of −1, its nearest Si (at first 2.26 Å away) moves about 0.25 Å inwards, its nearest Ge (at first 2.33 Å away) moves about 0.35 Å inwards, and its 2 nearest Zn (at first 2.36 Å away) move about 0.2 Å outwards.", "At a charge of +3 it or the atoms near it can rearrange, but the best such structure that was found misses being stable by 0.49 eV where it comes nearest: its nearest Si (at first 2.26 Å away) moves about 0.5 Å outwards, its nearest Ge (at first 2.33 Å away) moves about 0.5 Å outwards, and its 2 nearest Zn (at first 2.36 Å away) move about 0.45 Å outwards.", "At a charge of +1 the defect can capture an electron from the conduction-band bottom, which frees 1.17 eV. The atoms then move, by 1.6 amu^½ Å in mass-weighted distance, and give 0.20 eV to phonons, so the emission peaks at 0.97 eV. Of that relaxation, 0.02 eV is the correction for the cell's size, mostly for the ions' polarisation beyond it. The motion and its forces are only those within the cell. By the forces that set off that motion, the phonons' mean energy is 33 meV, and so the Huang–Rhys factor is 6.1. That makes the band 0.19 eV wide at half its height in the cold, and 0.26 eV at 300 K. The two states' parabolas cross 1.2 eV up, which is the classical barrier to capture without light. Any error in HSE06's gap passes into these energies. Stiff modes rule the phonons' mean energy, so the Huang–Rhys factor is a lower bound. In our tests in GaN, this method's emission peaks were 0.15 to 0.9 eV too low.", "These numbers aren't settled, and are only for information. With the Fermi level at the valence-band top, the formation energy came out at 1.76 eV at a charge of +2."]}, "run_times": {"this_property": ["Our DFT code, r²SCAN single point (8 atoms, 75 k-points): 7 s on 4 vCPUs (AMD EPYC).", "Our DFT code, HSE06 single point with band energies, 2 runs (8 atoms, 5×5×5 k-mesh): 62 s (bands at 1 k-point) and 91 s (bands at 3 k-points) on 16 vCPUs (AMD EPYC).", "Our DFT code, r²SCAN single point with band energies (8 atoms, 128 k-points, bands at 4 k-points): 10 s on 4 vCPUs (AMD EPYC).", "Our DFT code, r²SCAN DFPT Γ-point phonons, permittivity and Born charges with their ground state (8 atoms, 5×5×5 k-mesh, further k-points of its own for the field's response): 27 s on 16 vCPUs (AMD EPYC).", "pydefect, finite-size charge corrections, 15 runs: 2 to 3 s each on 4 vCPUs (AMD EPYC), summing to 33 s.", "Its runs, timed or not, include those on the perfect crystal, and any on an element, but not those behind its hull of competing phases."]}}